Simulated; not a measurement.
{"formula": "CaRuF6", "space_group": "R-3", "property": "Mössbauer parameters", "of": {"nucleus": "99Ru"}, "method": {"name": "r²SCAN", "program": "dft", "known_error": "In our tests its isomer shifts missed 11 measured ones by 0.06 mm/s on average, of a range of 1.9."}, "notes": ["The parameters are for atoms at rest. Velocities are for the γ ray of 89.4 keV. The coupling is eQVzz, for the excited level's tabulated quadrupole moment Q of +231 mb (Stone, IAEA, INDC(NDS)-0833, 2021).", "The hyperfine field rests on the calculated magnetic order, leaves out its orbital and dipolar parts, which can be as large, and isn't given as a value. In our tests on two oxides, with parallel spins, it was 0.9 and 2.9 times the measured one.", "The isomer shift is against Ru metal, from the density at the nucleus by a straight line that is fitted to the measured shifts of 11 sites. Four of those are complex ions, which we calculated in salts of our own choice. We haven't compared this nucleus's calculated couplings with measured ones.", "The gradients are those of the magnetic state, whose order, uneven filling of the orbitals or slight distortion can give a site a gradient or an asymmetry that the structure's symmetry forbids.", "The gradient at Ru depends on how its open d shell is filled, which spin–orbit coupling, left out here, can change. In our tests on four salts of Fe with nearly degenerate d orbitals, the splittings were mostly 1.6 to 3 times too large.", "The remaining notes are on the crystal's structure and ground state.", "r²SCAN can choose the wrong magnetic order, or give one to a crystal that really has none."], "caution": "The crystal's structure or ground state is in some doubt; see the notes after the results.", "values": {"sites": {"Ru": {"isomer_shift_mm_per_s": -0.33, "quadrupole_coupling_mm_per_s": 1.94, "Vzz_1e21_V_per_m2": 25.0, "asymmetry": 0.05, "Vzz_axis": "at 44° to its shortest bond (to F)", "contact_hyperfine_field_T": null}}}, "structure": {"cell": {"a": 5.289, "c": 14.831}, "sites": [["Ca", "3a", 0, 0, 0], ["Ru", "3b", 0, 0, 0.5], ["F", "18f", -0.0479, 0.3186, 0.9101]], "relaxed_in": "r²SCAN", "starting_structure": "a calculated one from the Open Quantum Materials Database"}, "ground_state": {"method": "r²SCAN", "program": "dft", "energy_above_hull_meV_per_atom": 0, "magnetic_order": "ferromagnetic", "kind_of_order_is_decided_in_this_method": false}, "notes_on_the_results": {"notes": ["At Ru the calculation gives a contact hyperfine field of −43.0 T, counted as positive along the crystal's net spin moment.", "By Löwdin's projections, Ru's d orbitals hold 5.82 electrons, and dxy + dx²−y² − (dxz + dyz)/2 − dz² is +0.70, with z along the axis of Vzz. These counts move charge from anions to cations, so they compare only between sites with like neighbours, and to about 0.03 electron. A positive imbalance makes Vzz more positive, but uneven p orbitals, which aren't counted, often outweigh it.", "The remaining notes are on the crystal's structure and ground state.", "The magnetic order is undecided, since the lowest states are too close to rank with confidence.", "A distortion to a lower symmetry strains the crystal by up to 0.8% and shifts atoms by up to 0.03 Å, which is averaged out in the structure that is given.", "Without a U, the gap in r²SCAN of a compound with moments on an open d shell can be several times too narrow.", "The ground state leaves out spin–orbit coupling, which is strong on Ru, and can change or remove the moments, and with them the order and any gap."]}, "run_times": {"this_property": ["r²SCAN single point with electric field gradients (8 atoms, 7×7×7 k-mesh, spin-polarised): 22 s on 16 vCPUs (AMD EPYC).", "r²SCAN single point (8 atoms, 7×7×7 k-mesh, spin-polarised): 29 s on 16 vCPUs (AMD EPYC).", "Together these used 14 vCPU-minutes."]}}